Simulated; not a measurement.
{"film": "amorphous In–Ga–Zn oxide (In:Ga:Zn = 1:1:2)", "defect": "one added Cl", "series": "Added Cl atoms in amorphous In–Ga–Zn oxide (In:Ga:Zn = 1:1:2), from site to site", "method": "Plane-wave PAW DFT in our DFT code, at the one k-point (¼, ¼, ¼) and at the film's own fixed lattice. r²SCAN found the structures, with the middle of a smooth cutoff at 330 eV in the searches and then at 540 eV. HSE06, DD-PBE0 and HISS are single points at those structures, at 510 eV. DD-PBE0 has 1/ε∞ = 0.28 of exact exchange, by the film's calculated ε∞, and HISS is a double range-separated hybrid. An even number of electrons was relaxed without spin, and then tested for a lower magnetic state in r²SCAN, but not in the hybrids. \"HSE06, relaxed\" is no single point, but has each structure converged again in HSE06. At each charge DFT relaxed starting structures about the site. Where a first round of those gave a form of the wanted sort, with an even number of electrons, a learned potential proposed more. The lowest form of that sort was taken, which needn't be the lowest in the cell. Where hops were searched, it then settled, step by step, into any lower minimum that it reaches with its charge kept, either over less than 0.2 eV or, if that minimum is no hop away, by a way no higher than its lowest hop. The film wasn't annealed about it. Only the ion Cl⁻ was searched, between the film's atoms or in the place of an O that it pushes out. The first starts lay within about 3.5 Å of the chosen O, and were followed wherever they relaxed to. A formation energy has the Fermi level at the same method's conduction edge, counts Cl from ½Cl₂ at rest, and has Kumagai and Oba's correction for a charge's images. The edges are from a 2×2×2 mesh through Γ. Electrons that spread over more than a quarter of the atoms are the band's, and give no value. Atoms' charges and spins, lengths and harmonic wavenumbers are r²SCAN's, the last with all but the defect's own atoms held. A free energy adds the ideal gases, those atoms' modes and an O₂'s spin states, less the chosen O's three modes for each O of the film that those atoms include or replace, and no other change in the film's vibrations or edges. To see whether the glass itself had relaxed, each of r²SCAN's forms was undone and relaxed, which can miss a gain. A form one hop away wasn't, and may include one. It's the end of a hop that was recorded, and others may end lower. In, Ga and Zn count as bonded to O, F or N within 2.65, 2.35 and 2.5 Å, and to Cl within 0.35 more. Two anions are bonded within 2.1 Å, or 2.3 with Cl. A metal's count of O leaves out an added O₂. Its bond to O is broken or made if it passes that length by 0.15 Å on both sides. Coordinates are in Å from the middle of the defect's anions, or from the O that has most of a lone hole, as are a form's distances to the chosen site and to other forms. The film's change leaves out any atom that is added or taken out, with its bonds.", "film's_making": "The film is modelled by 8 cubic, periodic and stoichiometric cells of 162 atoms, with no surface and no hydrogen of their own. A learned potential cooled each from a melt, at 30 K/ps from 1,900 to 700 K, at no pressure. Most compositions were cooled more slowly, but those like this one then tend to crystallise. r²SCAN relaxed the cells to zero pressure, though a cube keeps a shear stress of about 1 GPa, and aged them: it put a vacancy (neutral, and +2) or a proton at each O, or a hydride beside each metal atom, relaxed, undid that and relaxed again, and kept any form that was over 0.04 eV lower with no O–O or metal–metal bond. A wider search can still find lower ones. A sputtered or ALD film isn't made so, and its structure may differ.", "known_errors": "At 30 sites of ten such defects in three compositions, r²SCAN's search was repeated with up to twice the starts and other random shakes. Of their 55 forms, 51 kept their energy within 0.05 eV. The other four differed by 0.3 to 0.5 eV (20 to 35% of r²SCAN's mean gap), two each way, so a search can miss a lower form. In cells four times as large, relaxed again in r²SCAN at the lower cutoff and with no new search, 55 formation energies moved by 0.13 eV, and 39 levels by 0.12 (root mean squares; both about 9% of that gap). Those of charged added O, of two holes and of two trapped electrons moved by up to 0.5. At the same structures, 16 r²SCAN levels differed in VASP by 0.04 eV, and 47 formation energies by 0.08 (root mean squares; 3 and 6% of that gap).", "lab_check": "No energy or level of this defect in an amorphous film was compared with a measurement, so those and their trends with composition are unchecked. In crystals, the enthalpies of making ZnCl₂, GaCl₃ and InCl₃ from their metals' oxides and Cl₂, with O₂ given off, were compared with measured ones, at 298 K and with r²SCAN's harmonic modes. HSE06's were 0.06 eV off for each Cl (a root mean square; 25% of these small enthalpies), within our bar of 0.2 eV, r²SCAN's 28%, DD-PBE0's 24% and HISS's 9%. HSE06's changes between metals were off by 12% of the measured changes, within our bar of 50%. None has dispersion, which would lower these open crystals, so errors may cancel there. HSE06's gap of amorphous InGaZnO₄ is 21% under measured ones, and DD-PBE0's and HISS's are 8 to 9% over.", "cell": {"atoms": "In18 Ga18 Zn36 O90", "side_Å": 12.81, "film's_density_g/cm³": 5.67}, "site": "cell 1, site 73, an O that was chosen at random, apart from its cell's others", "cell's_gap_eV": {"r²SCAN": 1.35, "HSE06": 2.51, "DD-PBE0": 3.5, "HISS": 3.42, "HSE06, relaxed": 2.56}, "calculated_static_permittivity_in_the_correction": 11.5, "charges": [{"charge": "−1", "starting_structures": "54", "it_is": "a chloride ion", "its_anions": [{"atom": "Cl", "its_metals_(and_how_many_O_each_has)": "Ga at 2.61 Å (4 O), In at 2.62 Å (4 O), In at 2.70 Å (5 O)", "Bader_charge_e": -0.67}], "from_the_chosen_site_Å": 6.16, "film's_change": {"furthest_move": "O by 2.96 Å", "move_over_0.5_Å": "3 O, 3 Zn, 1 Ga and 1 In", "bonds_broken": "3 In–O, 1 Ga–O and 2 Zn–O", "bonds_made": "2 In–O, 2 Ga–O and 3 Zn–O"}, "atoms_within_3.5_Å_xyz": "Cl 0.00 0.00 0.00; Ga 1.18 2.16 0.86; In 0.87 -2.36 0.73; In -0.75 -0.15 2.59; O 2.48 1.54 -0.26; O -1.07 -2.87 0.24; O 0.41 1.82 2.54; O -0.86 -0.77 -2.97; O -2.34 1.05 1.93; O -0.24 3.21 0.19; O 0.79 -1.65 2.67; O -2.63 1.51 -1.26; Ga -2.40 0.08 -2.34; Zn 3.41 -0.11 0.08; O 2.88 -1.96 0.16", "its_own_atoms'_wavenumbers_cm⁻¹": [220, 189, 165], "formation_energy_eV": {"r²SCAN": -1.16, "HSE06": -0.98, "DD-PBE0": -1.42, "HISS": -1.37, "HSE06, relaxed": -1.01}, "of_which_the_images'_correction_in_r²SCAN_eV": 0.08, "to_add_for_a_free_energy_eV": {"against": "1 bar of Cl₂"}}], "note_on_the_runs": "A run of rough relaxations has up to four, with the time of all and the steps of the longest.", "run_times": ["rough r²SCAN relaxations of a search, in our DFT code, 16 runs (162 to 163 atoms): 119 to 1,219 s each on 4 vCPUs (AMD EPYC, Intel Xeon).", "relaxations with a learned potential, and not DFT (163 atoms): 7 s on one shared H100.", "r²SCAN relaxation and single point, in our DFT code, 2 runs (162 to 163 atoms): 281 to 451 s each on 8 vCPUs (Intel Xeon).", "single points in HSE06, DD-PBE0, HISS, with the search for lower states, in our DFT code (163 atoms): 54 s on one H100.", "HSE06 relaxation and single point, in our DFT code (163 atoms): 39 s on one H100.", "r²SCAN force constants by finite differences, in our DFT code, 2 runs (162 to 163 atoms): 216 to 368 s each on 8 vCPUs (AMD EPYC, Intel Xeon).", "the molecule Cl₂ in each method, with its modes, in our DFT code (2 atoms): 194 s on 8 vCPUs (Intel Xeon).", "rough r²SCAN relaxations of a search, in our DFT code (162 atoms): 8 s on one H200.", "r²SCAN relaxation and single point, in our DFT code (162 atoms): 14 s on one H200.", "single points in HSE06, DD-PBE0, HISS, with the search for lower states, in our DFT code (162 atoms): 40 s on one H200.", "HSE06 relaxation and single point, in our DFT code (162 atoms): 21 s on one H200.", "single points in r²SCAN, HSE06, DD-PBE0, HISS, with the search for lower states, in our DFT code (162 atoms): 114 s on one H200.", "single points in HSE06, with the search for lower states, in our DFT code (162 atoms): 39 s on one H200."]}